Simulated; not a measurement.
{"formula": "CeHf3O8", "space_group": "P-1", "property": "point defect", "of": {"defect": "O vacancy", "site": ["O", "2i", 0.065, 0.9808, 0.6203]}, "method": {"name": "DD-RSH-CAM supercell at one k-point, with the atoms held where r²SCAN left them after a search in PBEsol, and corrected for its size", "program": "VASP 6.6.1, with our DFT code for the band gap and the permittivities, and pydefect 0.10.1 for the correction", "known_error": "Seven anion vacancies' levels were 0.2 eV from measured ones on average."}, "notes": ["Charges from +2 to 0 were calculated, in a supercell of 96 atoms whose images lie 10.9 Å apart. There, at one mean-value k-point, away from Γ, VASP relaxed seven defect structures with PBEsol, and then, with r²SCAN, the best at each charge that the defect held. A relaxation stops, often at its first step in the second functional, once it is predicted to gain under 4 meV more in the first or 8 meV in the second, and that gain is counted. One that runs out of steps may have up to 50 meV left. The size correction (after Kumagai and Oba) uses a static permittivity of 20 to 31 by axis. Of three sites it is on the one that is lowest at a charge of +2, by 0.02 and 0.35 eV in PBEsol. Its other charges were started only there, and on another site its levels may differ. Of the eight sites that O has, only three were calculated.", "The remaining notes are on the crystal's structure and ground state.", "The gap in r²SCAN is typically 20 to 30% too narrow, by our tests."], "caution": "Some of these results are doubtful; see the notes after them.", "structure": {"cell": {"a": 5.239, "b": 5.429, "c": 10.404, "alpha": 89.47, "beta": 88.98, "gamma": 82.34}, "sites": [["Ce", "2i", 0.2369, 0.2131, 0.2633], ["Hf", "2i", 0.2225, 0.7101, 0.4822], ["Hf", "2i", 0.2289, 0.2222, 0.7698], ["Hf", "2i", 0.2333, 0.7095, 0.9865], ["O", "2i", 0.0119, 0.4838, 0.1216], ["O", "2i", 0.0455, 0.9601, 0.1212], ["O", "2i", 0.0505, 0.465, 0.6238], ["O", "2i", 0.065, 0.9808, 0.6203], ["O", "2i", 0.4281, 0.9067, 0.8629], ["O", "2i", 0.4434, 0.8539, 0.3464], ["O", "2i", 0.4483, 0.3687, 0.4094], ["O", "2i", 0.4683, 0.3985, 0.8906]], "relaxed_in": "r²SCAN", "starting_structure": "an ordered model of a disordered alloy, made by putting other elements into a structure from the Materials Project or the Crystallography Open Database and relaxing it with the learned potential PET-OMat"}, "values": {"stable_charges": null, "transition_levels": null}, "ground_state": {"method": "r²SCAN", "program": "our DFT code", "energy_above_hull_meV_per_atom": 62, "magnetic_order": "none"}, "notes_on_the_results": {"notes": ["VASP then ran DD-RSH-CAM on three of the defect's structures and on the perfect cell, with the atoms held. Those are the states that were stable in r²SCAN or might become so, and the hybrid hasn't tested any other charge. The valence-band top is the perfect cell's highest level, moved by r²SCAN's step from its k-point to the true top, and the gap of 5.9 eV is DD-RSH-CAM's by our DFT code. These values leave out spin–orbit coupling, which narrows the ground state's gap by 0.09 eV. DD-RSH-CAM's share of exact exchange falls from 100% at short range to 20% at long range, which is the inverse of the crystal's electronic permittivity, and is half way between at 0.3 Å. Where a band edge is made of d levels whose shell isn't full, DD-RSH-CAM's gap can be far too wide: by 1 to 3 eV in the monoxides from MnO to NiO (Liu et al., 2020, J. Phys.: Condens. Matter 32, 015502). In our tests it is 0.7 eV too wide in TiO₂, whose shell is empty, and in LiCoO₂, whose cobalt has no moment, it is 6.5 eV where HSE06 gives 4.2. Where a band edge is made of f levels, DD-RSH-CAM's gap can be far too wide. In our tests of CeO₂ and ThO₂, whose f shells are empty, it is 5.0 and 7.3 eV, where HSE06 gives 3.6 and 6.1.", "Its levels in DD-RSH-CAM aren't settled, since not every run finished soundly.", "Counting from the valence-band top, the study from r²SCAN's energies, in HSE06's gap of 3.9 eV, has (+2/+1) at 2.71 eV; (+1/0) not settled. That puts (+2/+1) 1.21 eV below HSE06's conduction-band bottom.", "These further numbers aren't settled. By DD-RSH-CAM's own states, at +2 and +1, (+2/+1) lies 1.76 eV below the conduction-band bottom."]}, "run_times": {"this_property": ["Our DFT code, r²SCAN DFPT permittivity and Born charges with their ground state (24 atoms, 50 k-points, 72-point k-mesh for the field's response in a reduced basis): 4.8 min on 16 vCPUs (AMD EPYC).", "Our DFT code, RPA@r²SCAN dielectric matrix at one q-point with its ground state (24 atoms, 4 k-points, 1,223 empty bands, 150 eV screening cutoff): 73 s on 16 vCPUs (AMD EPYC).", "Our DFT code, DD-RSH-CAM single point (24 atoms, 50 k-points): 7.3 min on 16 vCPUs (AMD EPYC).", "Our DFT code, DD-RSH-CAM's screened stand-in single point with band energies (24 atoms, 50 k-points, bands at 3 k-points): 10 min on 16 vCPUs (AMD EPYC).", "Our DFT code, r²SCAN single point (24 atoms, 40 k-points): 22 s on 4 vCPUs (AMD EPYC 9R45).", "Our DFT code, HSE06 single point with band energies (24 atoms, 50 k-points, bands at 3 k-points): 9.1 min on 16 vCPUs (AMD EPYC).", "Our DFT code, r²SCAN single point with band energies (24 atoms, 64 k-points, bands at 4 k-points): 18 s on 16 vCPUs (AMD EPYC).", "Our DFT code, r²SCAN DFPT Γ-point phonons, permittivity and Born charges with their ground state (24 atoms, 50 k-points, 72-point k-mesh for the field's response in a reduced basis): 28 min on 16 vCPUs (AMD EPYC).", "pydefect, finite-size charge corrections, 9 runs: 2 to 4 s each on 4 vCPUs, summing to 24 s.", "Its runs, timed or not, include those on the perfect crystal, and the semilocal search for the defect's structures."]}}